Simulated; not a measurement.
{"formula": "Na2ScInS4", "space_group": "P2/m", "property": "refractive index and optical absorption", "method": {"name": "r²SCAN by independent particles, moved to HSE06's gap, without excitons, local fields, phonons or spin–orbit coupling", "program": "dft", "known_error": "In our tests on 54 crystals with direct gaps over 1.2 eV, it missed the refractive index measured below the gap by 3% on average, while Abbe numbers were about a quarter too high, and absorption near the edge was often only half the measured."}, "notes": ["The onsets share the error of HSE06's gap. In our tests on 150 semiconductors to which it gave 1 to 4 eV, HSE06 missed the measured gap by 0.3 eV on average, and was up to about 1 eV too narrow in ionic ones.", "Coordinates of k are in the reciprocal axes of the conventional cell.", "The remaining notes are on the crystal's structure and ground state.", "The gap in r²SCAN is typically 20 to 30% too narrow, by our tests."], "structure": {"cell": {"a": 6.59, "b": 3.785, "c": 6.973, "beta": 108.65}, "sites": [["Na", "1a", 0, 0, 0], ["Na", "1e", 0.5, 0.5, 0], ["Sc", "1f", 0, 0.5, 0.5], ["In", "1g", 0.5, 0, 0.5], ["S", "2m", 0.2337, 0, 0.7195], ["S", "2n", 0.2586, 0.5, 0.2809]], "relaxed_in": "r²SCAN", "starting_structure": "a calculated one from the Alexandria database"}, "values": {"refractive_index_at_long_wavelengths": 2.35, "electronic_permittivity": 5.54, "refractive_index_at_589_nm": 2.51, "refractive_index_at_589_nm_by_polarisation": {"nearly perpendicular to the ab plane": 2.35, "along b": 2.58, "at 5° from a": 2.59}, "birefringence_at_long_wavelengths": 0.161, "birefringence_at_589_nm": 0.232, "abbe_number": null, "onset_of_direct_absorption_at_1_per_μm_eV": 2.8, "onset_above_band_gap_eV": 0.47, "onset_of_direct_absorption_at_10_per_μm_eV": 3.29, "direct_absorption_at_589_nm_per_μm": 0, "efficiency_of_an_ideal_solar_cell_0.5_μm_thick_by_direct_absorption_percent": 5.7}, "ground_state": {"method": "r²SCAN", "program": "dft", "energy_above_hull_meV_per_atom": 18, "magnetic_order": "none"}, "notes_on_the_results": {"notes": ["Every transition is moved up by 0.55 eV, which makes the least direct gap 2.67 eV, as in HSE06. The band gap in HSE06 is 2.33 eV, and without phonons nothing is absorbed between the two.", "The transition across r²SCAN's least direct gap, at the zone-boundary point k = (0.5, 0.5, −0.5), is forbidden or nearly so: its Kane energy 2|p|²/m is under 0.01 eV. The first transition at that point whose mean Kane energy is 1 eV or more lies 1.04 eV higher.", "Some polarisation reaches 1 per μm at 2.77 eV, and at 3.04 eV all of them do, a spread of 0.27 eV. The first polarisation lies at 5° from a and the last nearly perpendicular to the ab plane, 87° apart.", "Up to 10 eV, the mean ε₂, smoothed by 0.1 eV, has peaks of 5.1 at 4.2 eV, 8.8 at 6.6 eV and 5.0 at 9.3 eV.", "The mean index rises by 0.1511 from 656 to 486 nm, for an Abbe number of 10.0, which doesn't count, since the crystal absorbs at or near those wavelengths.", "Sunlight (AM1.5G) offers 8.6 mA/cm² above the band gap of 2.33 eV, of which a film 500 nm thick on a mirror, with no reflection at its front, absorbs 3.1 by direct transitions. With only the radiative loss of a perfect absorber with that gap, a film's efficiency would be 5.7%. With so indirect a gap a real film also absorbs with a phonon's help, as silicon does, and could be far more efficient."]}, "run_times": {"this_property": ["HSE06 single point with band energies (8 atoms, 54 k-points, bands at 6 k-points): 13 s on 16 vCPUs (Intel Xeon).", "r²SCAN single point with independent-particle optics (8 atoms, 96 k-points, 71 bands, k·p interpolation between the k-points): 54 s on 4 vCPUs (Intel Xeon).", "r²SCAN single point with independent-particle optics (8 atoms, 96 k-points, 1 k-point for the optics, 19 empty bands): 16 s on 4 vCPUs (Intel Xeon).", "Together these used 8.1 vCPU-minutes."]}}